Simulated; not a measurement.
{"formula": "TeO2", "space_group": "P-1", "property": "surface energy and band edges", "of": {"face": "(1 0 -1)", "termination": "O, with Te at 0.08 Å beneath it as cut"}, "method": {"name": "r²SCAN+rVV10 on a slab, with HSE06 for the band edges that are marked so", "program": "dft", "known_error": "In our tests on ten faces, ionisation energies were on average 0.4 eV off in HSE06 and 0.8 in r²SCAN, and up to 1.1 and 1.7 too low (MgO), and seven faces' affinities 0.3 and 0.4 eV off on average, and up to 0.9 and 1.2; the surface energy is untested."}, "notes": ["Layers, chains or molecules can stay where the learned potential left them, with forces under the limit, so the outer atoms' moves are unsure.", "The cut breaks no bond between nearest neighbours.", "The slab is bare and stoichiometric. A learned potential (PET-OMat) chose its cut and starting positions, from which r²SCAN+rVV10 relaxed it, with its middle held. A reconstruction may have been missed.", "The values leave out spin–orbit coupling.", "The remaining notes are on the crystal's structure and ground state.", "The gap in r²SCAN+rVV10 is typically 20 to 30% too narrow, by our tests."], "values": {"surface_energy_J_per_m2": 0.28, "cleavage_energy_meV_per_A2": 35.1, "ionisation_energy_eV": 6.06, "electron_affinity_eV": 3.03, "ionisation_energy_hse06_eV": 6.49, "electron_affinity_hse06_eV": 2.73, "gap_at_face_eV": 3.02, "tensile_surface_stress_averaged_over_directions_N_per_m": 0.0, "outer_atoms_move_out_from_slab_middle_A": {"O": 0.0}}, "structure": {"cell": {"a": 5.586, "b": 6.968, "c": 7.85, "alpha": 107.04, "beta": 93.3, "gamma": 109.71}, "sites": [["Te", "2i", 0.034, 0.0363, 0.2492], ["Te", "2i", 0.2563, 0.6741, 0.9727], ["Te", "2i", 0.3824, 0.6327, 0.4132], ["O", "2i", 0.0251, 0.3487, 0.8869], ["O", "2i", 0.0905, 0.332, 0.2644], ["O", "2i", 0.2585, 0.0039, 0.0766], ["O", "2i", 0.2809, 0.0891, 0.4495], ["O", "2i", 0.382, 0.5144, 0.629], ["O", "2i", 0.4724, 0.6759, 0.1706]], "relaxed_in": "r²SCAN+rVV10", "starting_structure": "a calculated one from the Materials Project", "slab": {"atoms": 90, "thickness_A": 23.2, "surface_cell": {"a": 6.97, "b": 8.83, "gamma": 71.6}}}, "ground_state": {"method": "r²SCAN+rVV10", "program": "dft", "energy_above_hull_meV_per_atom": 31, "magnetic_order": "none"}, "notes_on_the_results": {"notes": ["The remaining notes are on the crystal's structure and ground state.", "The crystal lies 31 meV per atom above another structure of this formula, a measured one (COD 1530871) in space group P4_32_12, whose strongest bonds, judged by their lengths, form a three-dimensional network."]}, "run_times": {"this_property": ["The learned potential PET-OMat, first guess at the structure, which DFT may not use (18 atoms): 9 s on 4 vCPUs (Intel Xeon).", "The learned potential PET-OMat, screening and relaxations of candidate slabs, 3 runs (at most 128 atoms): from 2.3 min (1 face) to 6.0 min (13 faces) on 16 vCPUs (AMD EPYC), summing to 11 min.", "r²SCAN+rVV10 relaxation in a fixed cell, 6 runs (cell with vacuum): from 32 s (72 atoms, 9 k-points, 7 steps) to 2.3 min (90 atoms, 6 k-points, 9 steps) on 16 vCPUs, summing to 6.4 min.", "r²SCAN+rVV10 single point, 12 runs: from 5 s (18 atoms, 54 k-points) to 63 s (90 atoms, 9 k-points, cell with vacuum) on 16 vCPUs, summing to 4.9 min.", "r²SCAN+rVV10 single point with band energies, 3 runs (9 k-points, cell with vacuum): from 53 s (90 atoms, bands at 20 k-points) to 2.1 min (90 atoms, bands at 17 k-points) on 16 vCPUs, summing to 4.0 min.", "r²SCAN+rVV10 single point with band energies, 2 runs (18 atoms, bands at 1 k-point): 8 s (24 k-points) and 9 s (36 k-points) on 4 vCPUs (Intel Xeon).", "HSE06 single point with band energies (18 atoms, 24 k-points, bands at 6 k-points): 24 s on 16 vCPUs (AMD EPYC).", "HSE06 single point, 3 runs (54 atoms, 4 k-points, cell with vacuum): 58 to 92 s each on 16 vCPUs, summing to 3.9 min.", "Together these used 8.2 vCPU-hours.", "These runs were for 3 cuts of its faces together."]}}